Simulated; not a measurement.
{"formula": "Co2Ni2Pt", "space_group": "C2/m", "property": "relaxed structure and formation energy", "method": {"name": "r²SCAN", "program": "dft", "known_error": "On magnetic metals in our tests, it missed measured formation enthalpies by 0.08 eV per atom and volumes by 2% on average. Its competing phases and elements may have used any of our builds. Put on one zero, their energies agreed within 0.13 meV per atom in nine of ten, but about one magnetic run in fifty ended in another state."}, "notes": ["A learned potential took the relaxation's first steps, and DFT finished it. No distortion of lower symmetry was looked for, except any that an order of spins or orbitals brings, so the crystal may be unstable against one.", "The values with spin–orbit coupling rest on a further run, with no atom moved and the spins started along c. All the others leave it out.", "The hull is built from a list of measured and predicted phases of these elements, in the same method. Most of those were relaxed by a learned potential and then loosely by DFT, which in a few left the potential's cell as it was.", "In our tests the cohesive energies of 22 transition metals missed by 0.4 eV per atom on average, and a compound carries its elements' errors in proportion.", "The states at the Fermi level are averaged over about 0.1 eV.", "The formation energy is relative to ferromagnetic fcc Co (lower in r²SCAN than its usual form), ferromagnetic fcc Ni and fcc Pt.", "Our list of phases has no other structure of this formula, so none was compared.", "r²SCAN puts the magnetic metals Cr, Fe and Co too low in energy beside many of their compounds, so one that has been made can seem unstable, most of all where that element is among its competing phases. In our tests, the formation energies of CoSb, Co₂P, Zr₂Co, HfCo₂, FeGe, FeSi and Cr₃Si lay about 0.1 to 0.2 eV per atom above measured ones, but those of Pt's alloys with Cr or Fe (CrPt₃, FePt, FePt₃ and Fe₃Pt) lay about as far below.", "r²SCAN can give a metal moments that are too large, or that the real one lacks, and can choose the wrong order."], "structure": {"cell": {"a": 7.899, "b": 3.645, "c": 5.587, "beta": 133.14}, "sites": [["Co", "4i", 0.1934, 0, 0.596], ["Ni", "4i", 0.4039, 0, 0.2096], ["Pt", "2a", 0, 0, 0]], "relaxed_in": "r²SCAN", "before_relaxation": {"source": "a calculated one from the Alexandria database", "space_group": "C2/m", "cell": {"a": 8.062, "b": 3.637, "c": 5.723, "beta": 134.38}, "sites": [["Co", "4i", 0.1923, 0, 0.5939], ["Ni", "4i", 0.4058, 0, 0.2111], ["Pt", "2a", 0, 0, 0]]}}, "values": {"formation_energy_eV_per_atom": -0.057, "energy_above_hull_meV_per_atom": 37, "cohesive_energy_eV_per_atom": 4.94, "band_gap_eV": 0.0, "states_at_fermi_level_per_eV_per_atom": 0.95, "unenhanced_sommerfeld_coefficient_mJ_per_K2_per_mol_of_atoms": 2.25, "density_g_per_cm3": 12.18, "volume_Å3_per_atom": 11.74, "magnetic_order": "ferromagnetic", "kind_of_order_is_decided_in_this_method": true, "net_moment_μB_per_formula_unit": 5.75, "formation_energy_with_spin_orbit_eV_per_atom": -0.054, "band_gap_with_spin_orbit_eV": 0.0, "states_at_fermi_level_with_spin_orbit_per_eV_per_atom": 0.94, "dimensions_of_bonding": 3, "is_polar": false, "nearest_neighbours_Å": {"Co–Co": 2.45, "Ni–Ni": 2.47, "Ni–Pt": 2.54}, "neighbours": {"Co": "3 Co (1 at 2.45 and 2 at 2.57 Å), 6 Ni at 2.50 to 2.59 Å and 3 Pt (1 at 2.54 and 2 at 2.61 Å) [cuboctahedron]", "Ni": "3 Ni (1 at 2.47 and 2 at 2.63 Å), 6 Co at 2.50 to 2.59 Å and 3 Pt (1 at 2.54 and 2 at 2.55 Å) [cuboctahedron]", "Pt": "6 Ni (2 at 2.54 and 4 at 2.55 Å) and 6 Co (2 at 2.54 and 4 at 2.61 Å) [cuboctahedron]"}, "shortest_distances_of_other_pairs_Å": {"Pt–Pt": 3.64}, "lowest_mixture_of_other_formulas": [{"formula": "Co2NiPt", "space_group": "Cmcm", "share_of_atoms": 0.756, "formation_energy_eV_per_atom": -0.117, "structure_is_from": "our own calculations"}, {"formula": "CoNi8", "space_group": "I4/mmm", "share_of_atoms": 0.2, "formation_energy_eV_per_atom": -0.007, "structure_is_from": "Alexandria"}, {"formula": "Ni3Pt", "space_group": "Pm-3m", "share_of_atoms": 0.044, "formation_energy_eV_per_atom": -0.09, "structure_is_from": "the Materials Project"}], "energy_above_that_mixture_meV_per_atom": 37}, "run_times": {"relaxation_and_ground_state": ["The learned potential PET-OMat, first guess at the structure, which DFT may not use (5 atoms): 9 s on 4 vCPUs (AMD EPYC).", "r²SCAN single point, 7 runs (5 atoms): from 6 s (160 k-points, spin-polarised) to 45 s (768 k-points, spin-polarised, light settings) on 4 vCPUs (AMD EPYC), summing to 3.0 min.", "r²SCAN single point, 18 runs (spin-polarised): from 9 s (10 atoms, 384 k-points, light settings) to 31 s (10 atoms, 784 k-points) on 16 vCPUs (AMD EPYC), summing to 5.5 min.", "r²SCAN relaxation, 4 runs (spin-polarised): from 14 s (5 atoms, 640 k-points, 6 steps) to 43 s (10 atoms, 320 k-points, 9 steps) on 16 vCPUs (AMD EPYC), summing to 1.8 min.", "r²SCAN single point, 2 runs (10 atoms, 384 k-points, spin-polarised, light settings): 65 to 73 s each on 16 vCPUs (AMD EPYC).", "r²SCAN single point with band energies, 2 runs (5 atoms, 1,568 k-points, bands at 469 k-points, spin-polarised): 18 to 19 s each on 16 vCPUs (AMD EPYC).", "r²SCAN single point with density of states (5 atoms, 360 k-points, 2,880-point k-mesh for the density of states, spin-polarised): 9 s on 16 vCPUs (AMD EPYC).", "r²SCAN+SOC single point with density of states (5 atoms, 360 k-points, 2,880-point k-mesh for the density of states): 45 s on 16 vCPUs (AMD EPYC).", "Together these used 3.2 vCPU-hours."]}}